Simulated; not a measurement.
{"formula": "Ca2NpMoO6", "space_group": "P2_1/c", "property": "orbital make-up of the electronic states", "method": {"name": "r²SCAN+U (U = 1 eV on Np and 2.7 eV on Mo), with Löwdin's projections of the states", "program": "dft", "known_error": "We haven't tested it with a U on an f shell, and without a U another choice of orbitals often changes a share by 10 to 60% of itself, and typically moves a centre by 0.1 eV, or by 0.3 for an early metal's d and 0.7 for a metal's p."}, "notes": ["The DFT code projects the states on free atoms' orbitals, made orthogonal by Löwdin's method, and our own script averages over energy, so counts and shares are approximate.", "A shell's centre is the mean energy of the middle 80% of its filled states, over all its element's atoms, and its marks are the means around their 10% and 90% points. Its count includes its share of the bonds, so a formally empty shell has one too.", "What a shell has below the lowest energy that is counted, as in the 2s bands of N, O and F, is left out, so its count can be short.", "Energies are from the valence-band top, and states are counted down to −12 eV. A shell may have gaps between its marks, so its centre is a mean and needn't be a level. Weight in a distant band can pull a mark far out, and the centre too.", "The U lowers the filled states of the shell that it acts on and raises the empty ones, so these figures depend on its size.", "In reality the 5f states of Np are much changed by spin–orbit coupling and by correlation, which are left out, so their figures are only a rough guide.", "The shares of the highest filled and the lowest empty state are means over any states that are degenerate with them. Those within 0.3 eV can differ, since a flatter band nearby can outweigh that state.", "The rest of the states lies in shells that aren't named, such as most elements' outer s, or in no orbital, as between the atoms. Most metals' empty p shells aren't projected on, so their neighbours' counts and shares take in part of that weight.", "The empty d shell of Ca is projected on for the shares, and not for the counts.", "The d shells of Ca and Np are wide enough to take in part of the neighbours' states, so their weight in the filled states can be too high.", "The remaining notes are on the crystal's structure and ground state.", "The ground state's moments on neptunium are the spins alone, without the orbital moments that spin–orbit coupling brings. The real moments on neptunium, and their order, may be quite different, or they may vanish.", "The gap in r²SCAN+U may be too narrow, but a U on Mo or W can also open a gap in a crystal that is really a metal.", "r²SCAN+U can choose the wrong magnetic order, or give one to a crystal that really has none."], "caution": "The crystal's structure or ground state is in some doubt; see the notes after the results.", "values": {"filled_shells": {"Np 6d": {"electrons_per_atom": 1.7, "centre_eV": -4.7, "lower_mark_eV": -5.7, "upper_mark_eV": -3.0}, "Np 5f": {"electrons_per_atom": 3.7, "centre_eV": -2.03, "lower_mark_eV": -4.2, "upper_mark_eV": -0.5}, "Mo 4d": {"electrons_per_atom": 4.0, "centre_eV": -3.04, "lower_mark_eV": -5.6, "upper_mark_eV": -0.3}, "O 2p": {"electrons_per_atom": 4.9, "centre_eV": -3.72, "lower_mark_eV": -5.4, "upper_mark_eV": -2.3}}, "shares_within_0.3_eV_of_the_valence_band_top_percent": {"Mo 4d": 43, "O 2p": 34, "Np 5f": 19, "Ca 3d": 1, "Np 6d": 1, "the rest": 2}, "shares_within_0.3_eV_of_the_conduction_band_bottom_percent": {"Np 5f": 80, "O 2p": 13, "Mo 4d": 3, "Ca 3d": 1, "the rest": 3}, "shares_of_the_highest_filled_state_percent": {"Mo 4d": 39, "O 2p": 34, "Np 5f": 22, "Ca 3d": 2, "the rest": 3}, "shares_of_the_lowest_empty_state_percent": {"Np 5f": 78, "O 2p": 11, "Mo 4d": 5, "Ca 3d": 2, "the rest": 4}, "other_spins_edge_below_the_valence_band_top_eV": 2.07, "other_spins_edge_above_the_conduction_band_bottom_eV": 0.58, "top_and_bottom_have_opposite_spins": false}, "structure": {"cell": {"a": 5.607, "b": 5.847, "c": 9.805, "beta": 124.42}, "sites": [["Ca", "4e", 0.2659, 0.0558, 0.7503], ["Np", "2a", 0, 0, 0], ["Mo", "2d", 0.5, 0, 0.5], ["O", "4e", 0.136, 0.0519, 0.2529], ["O", "4e", 0.2558, 0.6967, 0.0612], ["O", "4e", 0.3685, 0.1991, 0.0609]], "relaxed_in": "r²SCAN+U (U = 1 eV on Np and 2.7 eV on Mo)", "starting_structure": "a calculated one from the Alexandria database"}, "ground_state": {"method": "r²SCAN+U", "program": "dft", "energy_above_hull_meV_per_atom": 58, "magnetic_order": "ferromagnetic"}, "notes_on_the_results": {"notes": ["The remaining notes are on the crystal's structure and ground state.", "The electrons with a U may settle in several states, and this is the lowest that a search found in this cell."]}, "run_times": {"this_property": ["r²SCAN+U single point with density of states, 2 runs (20 atoms, 75 k-points, 700-point k-mesh for the density of states, spin-polarised): 2.2 to 2.6 min each on 16 vCPUs (Intel Xeon).", "Of these, the runs added for the analysis of the shells (methods run: r²SCAN+U) used 36 vCPU-minutes.", "Of these, the runs added for the analysis of the band edges (methods run: r²SCAN+U) used 42 vCPU-minutes.", "A calculation may also rest on runs that weren't added for it."]}}